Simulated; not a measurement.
{"material": "amorphous SiO₂/largely crystalline HfO₂ with an oxide layer of 50% Ac and 50% Ce, at 3.6×10¹⁴ cations/cm²", "family": "thinner and thicker dipole layers between amorphous silica and largely crystalline hafnia", "design": {"dopant": "Ce", "codopant": "Ac", "share": 50, "cations": 4}, "added_cations_1e14_per_cm2": {"Ac": 1.81, "Ce": 1.81}, "method": "Learned potentials made this structure. NEP89 quenched the two films, and PET-MAD relaxed them, and then, with every mass set to 25 u, melted the middle of the stack at 5000 K, held it at 3200 K for 4.5 ps, cooled it to 1400 K in 9 ps and then to 100 K, and relaxed it. r²SCAN at 500 eV (PAW, Γ point, dipole correction) then relaxed it for up to 12 steps, towards 0.12 eV/Å. Atoms tagged 0 stayed where the potentials put them, and those tagged 2 moved as one body. The undoped stacks' and crystalline oxides' values were calculated beforehand in the DFT code, with the same PAW files. A threshold shift is the vacuum step of a blank, which is the same stack with a layer of HfO₂, less this stack's. The blank's layer has as many cations as this one. What HSE06 adds to the blank is taken from a blank with eight. No cell was tested for whether bonds still join the silica to the hafnia.", "check_against_measurements": "At this dose the method failed its check. With La, Al and Y, mean shifts from the blank were 0.165 V off, where predicting no shift gives 0.166, though the three came out in the measured order. From the stack with no layer, which wasn't the check's zero, they were 0.05 V off. The measured values were interpolated or scaled from other doses, and the other elements and quantities are unchecked at this one. No measured shift was compared for Ac. No measured shift was compared for Ce.", "limits": "There is no silicon channel, gate metal or fixed charge, and the layer was put at the interface by hand. The potentials have no explicit long-range electrostatics. PET-MAD's energies favour large dipoles more than r²SCAN's do, so it probably exaggerates differences between layers. The slab's free faces can set its gap. The melt's height is fixed by an assumed volume for each oxide, which the added thickness mostly repeats.", "note": "This is one small glass. Its step scatters from glass to glass by 0.6 to 1.2 V, depending on the layer, so only the mean of many is a prediction. A state's shares are as the DFT code divides it among the atoms, and another division would give other shares.", "zero_of_the_shifts": "The blank only adds HfO₂ to HfO₂, which should shift nothing, yet its vacuum step lies 0.21 ± 0.05 V from that of the stack with no layer, for an unknown cause. So the zero of these shifts is unsure by about that much, and those from the blank were mostly more negative than the measured ones.", "threshold_shift_of_all_cells_V": {"mean": -0.385, "standard_error": 0.079, "cells": 124, "mean_from_the_stack_with_no_layer": -0.179}, "r2SCAN": {"vacuum_step_hafnia_less_silica_eV": -0.371, "slab_gap_eV": 1.294, "highest_filled_state_shares": {"Si": 0.0, "O": 0.96, "Hf": 0.04, "Ac": 0.0, "Ce": 0.0}, "lowest_empty_state_shares": {"Si": 0.0, "O": 0.03, "Hf": 0.0, "Ac": 0.0, "Ce": 0.97}, "threshold_shift_V": -1.03, "largest_force_left_eV_per_angstrom": 0.667, "dopants": {"Ac": {"effective_coordination_number": 5.95, "oxygen_bond_angstrom": 2.529, "share_of_its_oxygens_on_Si": 0.25, "share_of_its_oxygens_on_Hf": 1.0}, "Ce": {"effective_coordination_number": 4.13, "oxygen_bond_angstrom": 2.166, "share_of_its_oxygens_on_Si": 0.44, "share_of_its_oxygens_on_Hf": 0.67}}, "Si_O_Si_bridges": 41, "oxygens_on_one_Si": 14, "O_O_bonds": 0}, "structure_from_the_learned_potentials": {"cell_angstrom": [10.5, 10.5, 28.0], "elements": "Si O O Si Si Si Si O O Si Si O Si O O O O O O Si O O Si O O O O Si O Si O Si O O O O O O Si O O O Si O Si O Si Si O Si O Si Si O O Si O O O O O O O Si O Si O O O O O O O O O Hf Hf Hf O O O Hf O Hf O Hf O Hf Hf Hf O O O Hf O O Hf Hf O O Hf Hf O O O Hf O O Hf O O Hf O O O O O Hf Hf O O Hf O O Hf O O Hf Hf O O O O O O O O O O O Hf O O O Ac O O Ce O O Ce O Ac O O", "tags": "00011000001101010111011001100101111101110100111110001101111001001010101012121222221222212211211211212121112211121121212211221222211121121121112211111111111", "positions_angstrom": [[0.76, 0.581, 5.918], [4.452, 4.374, 8.084], [8.65, 3.185, 6.807], [6.756, 3.874, 11.409], [9.772, 4.248, 10.609], [4.683, 7.5, 6.618], [5.706, 1.906, 6.011], [0.191, 9.733, 6.625], [2.17, 0.05, 5.266], [8.631, 1.666, 6.218], [6.873, 6.721, 10.916], [5.974, 7.86, 11.766], [9.533, 9.768, 7.767], [3.694, 6.955, 12.945], [4.379, 6.017, 6.005], [0.033, 2.963, 11.175], [1.183, 1.844, 6.843], [2.078, 1.548, 11.516], [5.074, 3.659, 16.919], [0.637, 1.823, 12.105], [5.341, 3.475, 5.746], [5.922, 0.08, 9.541], [8.582, 4.525, 17.274], [3.704, 10.429, 7.521], [3.813, 7.754, 7.973], [4.353, 1.859, 12.319], [0.118, 5.528, 11.058], [9.352, 4.511, 7.411], [2.787, 3.875, 6.107], [3.54, 6.782, 14.552], [4.206, 8.718, 5.627], [5.765, 1.788, 13.036], [10.073, 9.924, 9.308], [8.79, 6.175, 17.338], [0.568, 1.923, 13.711], [6.274, 2.685, 10.378], [7.197, 1.58, 5.468], [8.321, 1.149, 10.152], [3.255, 4.327, 9.211], [8.231, 6.849, 11.754], [8.646, 0.603, 7.46], [3.585, 3.677, 10.645], [1.56, 3.396, 7.055], [2.054, 3.38, 8.6], [2.934, 7.442, 9.319], [6.068, 5.307, 11.098], [4.331, 8.174, 12.055], [3.468, 2.108, 11.018], [1.411, 7.929, 9.4], [7.62, 7.162, 7.766], [9.89, 1.242, 5.225], [4.726, 0.668, 8.551], [6.75, 1.118, 10.494], [4.814, 5.753, 15.0], [8.622, 8.436, 7.763], [9.301, 10.479, 10.645], [7.128, 6.933, 9.315], [3.762, 1.319, 9.648], [8.321, 4.112, 11.286], [9.582, 4.357, 9.007], [0.354, 4.46, 6.776], [8.563, 9.23, 11.313], [4.675, 0.869, 5.291], [4.265, 4.461, 6.46], [10.36, 0.429, 11.771], [3.661, 10.243, 5.896], [2.856, 5.838, 9.502], [8.454, 5.859, 7.182], [3.727, 8.129, 10.565], [5.608, 1.663, 7.628], [9.815, 3.526, 17.098], [6.298, 7.531, 6.879], [2.614, 0.208, 14.959], [6.575, 1.525, 22.773], [2.031, 3.158, 17.112], [5.137, 1.524, 21.247], [3.42, 4.397, 16.115], [10.393, 5.019, 21.243], [6.25, 10.273, 20.96], [9.02, 5.018, 22.711], [3.724, 6.779, 20.768], [10.387, 1.523, 21.244], [0.022, 8.63, 19.054], [5.135, 8.525, 21.253], [3.722, 10.277, 20.765], [7.723, 10.272, 22.345], [8.982, 3.264, 20.76], [4.285, 6.86, 18.595], [7.725, 6.771, 22.345], [7.726, 3.268, 22.343], [7.624, 8.521, 19.017], [6.285, 9.053, 14.447], [3.764, 8.529, 22.725], [3.592, 10.134, 18.553], [7.669, 4.291, 15.934], [8.975, 6.774, 20.76], [6.691, 6.027, 15.663], [1.729, 1.861, 15.443], [1.323, 8.524, 22.772], [10.463, 0.955, 16.058], [2.473, 6.774, 22.35], [5.932, 3.166, 18.564], [6.258, 3.272, 20.952], [5.112, 10.175, 17.061], [7.162, 1.785, 17.828], [0.685, 3.205, 18.568], [1.009, 3.271, 20.952], [6.581, 5.02, 22.773], [10.44, 10.25, 17.875], [5.739, 1.252, 14.537], [5.323, 5.164, 19.242], [2.474, 3.271, 22.346], [2.999, 3.145, 14.696], [6.461, 3.279, 12.914], [1.002, 6.773, 20.959], [6.088, 6.82, 17.431], [1.0, 10.274, 20.959], [7.558, 6.664, 18.986], [2.47, 10.275, 22.349], [9.016, 8.523, 22.715], [8.414, 10.224, 17.317], [4.574, 9.91, 14.896], [3.766, 1.524, 22.721], [3.731, 3.27, 20.764], [7.699, 8.512, 13.228], [6.25, 6.774, 20.961], [1.329, 5.021, 22.772], [10.387, 8.524, 21.245], [5.142, 5.021, 21.248], [1.972, 0.435, 17.841], [3.006, 5.643, 17.76], [8.885, 9.88, 14.136], [8.972, 10.274, 20.758], [0.186, 5.002, 19.146], [6.654, 0.75, 12.094], [6.576, 8.523, 22.775], [5.132, 8.719, 19.204], [7.663, 4.387, 18.604], [1.323, 1.527, 22.774], [5.069, 1.319, 19.154], [6.72, 10.267, 18.436], [10.358, 1.495, 19.095], [3.769, 5.022, 22.717], [9.016, 1.518, 22.718], [0.897, 6.91, 17.598], [0.386, 8.849, 16.311], [7.824, 6.935, 14.44], [0.494, 9.614, 14.362], [2.831, 8.284, 18.304], [2.304, 5.952, 15.164], [10.396, 7.588, 10.946], [4.158, 9.516, 12.89], [8.126, 1.421, 15.632], [3.703, 8.15, 15.369], [0.506, 8.136, 12.84]]}, "structure_after_r2SCAN": {"cell_angstrom": [10.5, 10.5, 28.0], "elements": "Si O O Si Si Si Si O O Si Si O Si O O O O O O Si O O Si O O O O Si O Si O Si O O O O O O Si O O O Si O Si O Si Si O Si O Si Si O O Si O O O O O O O Si O Si O O O O O O O O O Hf Hf Hf O O O Hf O Hf O Hf O Hf Hf Hf O O O Hf O O Hf Hf O O Hf Hf O O O Hf O O Hf O O Hf O O O O O Hf Hf O O Hf O O Hf O O Hf Hf O O O O O O O O O O O Hf O O O Ac O O Ce O O Ce O Ac O O", "tags": "00011000001101010111011001100101111101110100111110001101111001001010101012121222221222212211211211212121112211121121212211221222211121121121112211111111111", "positions_angstrom": [[0.76, 0.581, 5.918], [4.452, 4.374, 8.084], [8.65, 3.185, 6.807], [6.917, 3.699, 11.44], [9.881, 4.146, 10.582], [4.683, 7.5, 6.618], [5.706, 1.906, 6.011], [0.191, 9.733, 6.625], [2.17, 0.05, 5.266], [8.631, 1.666, 6.218], [6.903, 6.581, 10.872], [5.962, 7.731, 11.612], [9.533, 9.768, 7.767], [3.658, 6.928, 12.727], [4.379, 6.017, 6.005], [0.214, 2.828, 10.94], [1.183, 1.844, 6.843], [2.18, 1.411, 11.62], [5.046, 3.476, 16.72], [0.71, 1.8, 12.058], [5.341, 3.475, 5.746], [5.949, 0.012, 9.444], [8.452, 4.753, 16.938], [3.704, 10.429, 7.521], [3.813, 7.754, 7.973], [4.479, 1.841, 12.282], [0.219, 5.402, 11.098], [9.352, 4.511, 7.411], [2.787, 3.875, 6.107], [3.482, 6.696, 14.324], [4.206, 8.718, 5.627], [5.868, 1.553, 12.954], [10.165, 9.904, 9.266], [8.864, 6.341, 17.143], [0.592, 1.986, 13.638], [6.382, 2.585, 10.357], [7.197, 1.58, 5.468], [8.388, 1.057, 10.093], [3.27, 4.306, 9.229], [8.258, 6.777, 11.685], [8.646, 0.603, 7.46], [3.574, 3.622, 10.654], [1.56, 3.396, 7.055], [2.054, 3.38, 8.6], [2.923, 7.419, 9.284], [6.209, 5.129, 11.142], [4.352, 8.149, 11.916], [3.508, 2.059, 11.048], [1.368, 7.783, 9.3], [7.62, 7.162, 7.766], [9.89, 1.242, 5.225], [4.726, 0.668, 8.551], [6.815, 1.005, 10.401], [4.829, 5.816, 14.842], [8.622, 8.436, 7.763], [9.384, 10.415, 10.609], [7.118, 6.828, 9.278], [3.784, 1.289, 9.665], [8.489, 3.938, 11.355], [9.582, 4.357, 9.007], [0.354, 4.46, 6.776], [8.649, 9.143, 11.228], [4.675, 0.869, 5.291], [4.265, 4.461, 6.46], [10.391, 0.41, 11.762], [3.661, 10.243, 5.896], [2.96, 5.831, 9.576], [8.454, 5.859, 7.182], [3.657, 8.244, 10.474], [5.608, 1.663, 7.628], [9.614, 3.625, 16.791], [6.298, 7.531, 6.879], [2.603, 0.107, 14.745], [6.612, 1.546, 22.54], [1.941, 3.28, 16.895], [5.174, 1.545, 21.014], [3.501, 4.352, 15.879], [10.429, 5.04, 21.01], [6.286, 10.294, 20.728], [9.056, 5.039, 22.478], [3.76, 6.8, 20.535], [10.424, 1.544, 21.011], [0.024, 8.622, 18.815], [5.171, 8.546, 21.02], [3.758, 10.298, 20.532], [7.759, 10.293, 22.112], [9.018, 3.285, 20.527], [4.326, 6.885, 18.398], [7.762, 6.792, 22.113], [7.762, 3.29, 22.11], [7.655, 8.652, 18.889], [6.078, 8.431, 14.436], [3.8, 8.55, 22.492], [3.568, 10.148, 18.358], [7.504, 4.68, 15.637], [9.012, 6.795, 20.528], [6.667, 6.579, 15.393], [1.811, 1.791, 15.384], [1.36, 8.545, 22.539], [10.456, 0.968, 15.875], [2.509, 6.795, 22.117], [5.937, 3.21, 18.375], [6.295, 3.293, 20.719], [5.068, 10.142, 16.829], [7.242, 1.842, 17.71], [0.486, 3.266, 18.243], [1.045, 3.292, 20.719], [6.617, 5.041, 22.54], [10.382, 10.247, 17.675], [5.87, 0.92, 14.412], [5.235, 5.135, 19.01], [2.511, 3.292, 22.114], [3.126, 2.955, 14.57], [6.682, 2.992, 12.913], [1.038, 6.794, 20.726], [6.141, 6.945, 17.29], [1.036, 10.296, 20.726], [7.704, 6.803, 18.792], [2.507, 10.296, 22.116], [9.052, 8.544, 22.483], [8.393, 10.258, 17.076], [4.492, 9.784, 14.806], [3.802, 1.545, 22.489], [3.767, 3.291, 20.531], [7.683, 8.517, 13.115], [6.287, 6.795, 20.729], [1.365, 5.042, 22.54], [10.423, 8.545, 21.012], [5.178, 5.042, 21.016], [2.004, 0.453, 17.501], [3.126, 5.732, 17.399], [8.733, 9.958, 13.972], [9.008, 10.295, 20.526], [0.187, 5.054, 18.902], [6.683, 0.52, 11.96], [6.612, 8.544, 22.542], [5.151, 8.769, 18.976], [7.608, 4.552, 18.316], [1.36, 1.548, 22.541], [5.095, 1.318, 18.922], [6.71, 10.319, 18.222], [10.378, 1.488, 18.851], [3.806, 5.043, 22.484], [9.052, 1.539, 22.485], [0.964, 6.898, 17.287], [0.336, 8.88, 16.084], [8.246, 7.122, 14.304], [0.387, 9.677, 14.195], [2.834, 8.301, 18.142], [2.283, 5.76, 14.818], [10.405, 7.447, 10.896], [4.336, 9.488, 12.758], [8.179, 1.688, 15.491], [3.46, 8.086, 15.135], [0.6, 8.184, 12.667]]}, "run_times": ["melt and quench of 2 cells with the learned potential PET-MAD, 64 runs (155 atoms): 1,849 to 4,348 s each on 4 vCPUs (AMD EPYC, Intel Xeon).", "r²SCAN relaxation, 128 runs (155 atoms): 403 to 8,822 s each on 16 vCPUs (AMD EPYC, Intel Xeon).", "HSE06 single point, 4 runs (155 atoms): 722 to 1,228 s each on 16 vCPUs (AMD EPYC, Intel Xeon)."]}